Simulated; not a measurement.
{"formula": "Fr2LiInSb2", "space_group": "Ibam", "property": "Mössbauer parameters", "of": {"nucleus": "121Sb"}, "method": {"name": "r²SCAN+rVV10", "program": "dft", "known_error": "In our tests its isomer shifts missed 16 measured ones by 0.5 mm/s on average, and its quadrupole couplings missed 83 measured ones of various elements, three of them Sb's, by 10% in the median."}, "notes": ["The parameters are for atoms at rest. Velocities are for the γ ray of 37.13 keV. The coupling is eQVzz, for the ground level's tabulated quadrupole moment Q of −543 mb (Stone, IAEA, INDC(NDS)-0833, 2021).", "The isomer shift is against InSb, from the density at the nucleus by a straight line that is fitted to the measured shifts of 16 sites. In our tests that line put InSb itself at +0.47 mm/s, and not at zero. How well it ranks similar crystals hasn't been tested.", "Spin–orbit coupling is left out, which can move the gradients at and beside In and Sb. In our tests it moved some heavy elements' by next to nothing, and Bi's in Bi₂Se₃ by over half.", "The remaining notes are on the crystal's structure and ground state.", "Nearly all the compounds of Fr from which the hull is built are copies of like elements' compounds, so a missing competing phase is likelier than usual.", "Without spin–orbit coupling, a narrow gap in r²SCAN+rVV10 of a compound of Sb, Te, Hg or Tl can be too wide as well as too narrow.", "With spin–orbit coupling a gap in r²SCAN+rVV10 is usually too narrow, so it needn't be nearer the real one than the gap without."], "values": {"sites": {"Sb": {"isomer_shift_mm_per_s": 0.43, "quadrupole_coupling_mm_per_s": 9.18, "Vzz_1e21_V_per_m2": -20.9, "asymmetry": 0.04, "Vzz_axis": "at 89° to its shortest bond (to In)"}}}, "structure": {"cell": {"a": 7.074, "b": 17.741, "c": 7.128}, "sites": [["Fr", "8j", 0.2383, 0.1753, 0], ["Li", "4a", 0, 0, 0.25], ["In", "4b", 0.5, 0, 0.25], ["Sb", "8j", 0.2382, 0.412, 0]], "relaxed_in": "r²SCAN+rVV10", "starting_structure": "a guess, made by putting other elements into another crystal's structure, with its cell estimated from like compounds, by learned potentials and a fit to DFT's volumes"}, "ground_state": {"method": "r²SCAN+rVV10", "program": "dft", "energy_above_hull_meV_per_atom": 0, "magnetic_order": "none"}, "notes_on_the_results": {"notes": ["By Löwdin's projections, Sb's valence shell holds 1.65 s and 4.23 p electrons, of which the p orbital along the axis of Vzz holds 1.65 electrons, and the two across it 1.29 each on average. These counts move charge from anions to cations, so they compare only between sites with like neighbours, and to about 0.03 electron. In our tests such counts followed large changes of a gradient, but not always those of about 10%. In a few test crystals an s electron was worth about −19 mm/s of shift, and a p electron +1."]}, "run_times": {"this_property": ["r²SCAN+rVV10 single point with electric field gradients (12 atoms, 120 k-points): 16 s on 16 vCPUs (Intel Xeon).", "r²SCAN+rVV10 single point (12 atoms, 120 k-points): 9 s on 16 vCPUs (AMD EPYC).", "Together these used 6.7 vCPU-minutes."]}}